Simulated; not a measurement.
{"property": "capture of carriers at a defect's level", "host": "monoclinic ZrO₂", "formula": "ZrO2", "space_group": "P2_1/c", "defect": "S on a site of O", "symbol": "S_O", "level": "(+6/+5)", "lies_on": "site 2 of O's 2 kinds (3 Zr at a mean 2.09 Å in the crystal)", "method": "Every value is calculated by DFT, and not measured, in our plane-wave PAW DFT code. Each is under its method's name: the screened hybrid HSE06; DD-r²SCAN, which is r²SCAN with a share of 1/ε∞ = 0.206 of unscreened exact exchange; the middle-range hybrid HISS; or plain r²SCAN, whose gap is too narrow. The cell has 144 sites, on r²SCAN's lattice, with one mean-value k-point and smooth cutoffs centred on 510 eV (HSE06 and HISS) and 540 eV (DD-r²SCAN and r²SCAN). Each charge's start came from a search of many sites, shapes and spins in r²SCAN and HSE06. HSE06 relaxed those starts. To find two states that a downhill path joins, one charge's structure is then given the other charge and relaxed. Each method relaxed both states at those spins, and followed each along the line through the minima, with closed shells kept unpolarised. Lower electronic states were searched for at both minima's structures, and not at the other points. The points take a looser SCF tolerance than the default, which moved a test's energy by under 0.2 meV. Where the carrier leaves its orbital on the defect, the difference of the two curves is extended as a straight line. Levels have Kumagai and Oba's correction (Phys. Rev. B 89, 195205), and count from that method's own band edges. The ions beyond the cell are added, as a second vibration that a point charge displaces, to the relaxation energies, Huang–Rhys factors, light, barriers and cross-sections. Cross-sections follow Alkauskas, Yan and Van de Walle (Phys. Rev. B 90, 075202), on each method's anharmonic curves. All take HSE06's electron–phonon coupling with the bands within 26 meV of the edge, uncorrected for the cell's charge, and a point charge's Sommerfeld factor at HSE06's harmonic mean mass. That analysis is by our own code. There is no spin–orbit coupling, dispersion term, vibrational entropy or narrowing of the gap by vibrations.", "lab_check": {"result": "This kind missed most of the marks that were set before it was compared with measurements. Only its levels passed. The figures are HSE06's, mostly for Si, Ge and GaN, and no gate oxide or silicon nitride was checked.", "levels": "Passed in HSE06 and DD-r²SCAN, and missed in the other two. 55 of 57 were found, and missed by 0.13 eV on average (10% of the gap), and by up to 0.67. DD-r²SCAN's missed by 0.13, HISS's by 0.18 and r²SCAN's by 0.28. Differences within a host missed by 0.14 eV, which is 90% of their mean size, though those over 0.2 eV had the right sign in 93% of pairs. The only three in oxides (Ga₂O₃ and ZnO) were all about 0.4 eV too shallow (34 to 71% of their depth). HSE06's gaps of GaN and AlN are 8% too narrow, and the other hybrids' 5 to 16% too wide. Oxides' gaps may be further off.", "relaxation_energies": "Missed. 20 were too large by 0.17 eV on average (53% of the measured mean), as an offset and not a factor, and the other hybrids' were larger still. In GaN about 0.07 eV of that comes from how the measured ones are defined. Changes within a host were good to 28%, and those over 0.1 eV had the right sign in 96% of pairs. Ten phonon energies were 37% too low, largely as they leave out the ions beyond the cell.", "light": "Missed. All 16 energies were too low, by 0.45 eV on average (17%; DD-r²SCAN's missed by 12% and HISS's by 11%) and by up to 1.3 in ZnO, though changes over 0.2 eV within a host all had the right sign. Ten widths in GaN were within 11% on average, but their order was unreliable.", "cross_sections": "Missed badly. 30 of 44 got a value. The 16 that release under three times their relaxation energy were off by a median factor of 10, and by up to 10⁵. The other 14 were off by a median factor of about 6,000, and by up to 10¹⁰ or more, nearly all too low, as were all 7 at attractive centres.", "barriers": "Missed. The cross-sections' own had a value for only 11, which missed by 0.02 eV on average, or as much as their size. Of the 16 classical barriers on the curves, 8 were under 0.1 eV, and the rest were 0.12 to 2.3 eV. So a high barrier or a small cross-section here doesn't show that the real capture is slow."}, "known_error": "A random sample, of 69 levels of 25 defects, was repeated in HSE06 in a cell about twice as large, at one k-point. In gaps over 2 eV the levels moved by 0.3% of the gap on average, the relaxation energies by 1.5% of their mean and the barriers by 5% of theirs. In narrower gaps those were 1.3%, 7% and 27%, the last mostly in a few cases. Cross-sections typically moved under twofold, but at worst by over 10⁵ (in Ge). By the later, fuller set of those repeats, about one in nine distances between the minima, and one in seven Huang–Rhys factors, moved by 10% or more. Searching 26 crossings in all coordinates changed their barriers by about 20% of their mean, and lowered 5 by over 0.1 eV. In a small cell, VASP's HSE06 repeated 172 sums of the two relaxation energies to 0.3% of their mean in the wider gaps, and to 0.5% in the narrower. In one more it ended in another electronic state, and was 55% higher. A barrier that rests on an extended curve is rough. Searching 47 defects again, with three times the random moves, found a state that was over 0.1 eV lower at 5 of their 154 stable charges (3%), all in oxides.", "definitions": "Q is the mass-weighted distance along the straight line from the higher charge's minimum (x = 0) to the lower's (x = 1). A charge's relaxation energy is its energy at the other's structure above its own minimum. Its phonon energy is from the cell's curvature along Q about that minimum, and its Huang–Rhys factor counts the phonons in its relaxation. A barrier on the curves is the least classical energy at which the two states meet, with the carrier at its band's edge. Tunnelling or a crossing off the line can make a real activation energy far lower, and a repulsive centre's field adds to it. Marcus's is (released − λ)²/4λ, for the mean relaxation energy λ, where the two are within twofold. A capture is inverted if it releases more than the final charge's relaxation energy. Light's energies are vertical ones, between the level and that band's edge. They're given where they lie in the gap and both charges keep the carrier on the defect, and don't show that it glows. A width is at half height, for a Gaussian. It takes one vibration along the line for all those in the cell, and so is narrower than they would give wherever soft and stiff ones both take part. A cross-section is for direct capture by many phonons alone, into one final structure, and is the coefficient over √(3kT/m), with the density-of-states mass. It leaves out capture through excited or hydrogen-like states, other vibrations, Auger capture and light, so a real one can be far larger. The carrier is taken to be in its band, though many oxides trap holes by themselves. A host's atom between the sites, with an empty site beside it, has sometimes just swung aside by about 1 Å, with its bonds whole. A small v is a vacancy.", "notes_with_values_in_HSE06_unless_they_name_another_method": ["In this host HSE06 traps a hole with no defect, about 0.18 eV from its band's edge. So a defect binds one only by as much as its level is deeper than that.", "Some of these results are doubtful; see the notes after them."], "band_gap_eV": {"HSE06": 5.29, "DD-r²SCAN": 6.01, "HISS": 6.14, "r²SCAN": 4.15}, "level_above_valence_band_eV": {"HSE06": 2.19, "DD-r²SCAN": 2.44, "HISS": 2.76, "r²SCAN": 1.14}, "distance_between_the_minima_u½Å": {"HSE06": 10.25, "DD-r²SCAN": 10.33, "HISS": 10.35, "r²SCAN": 10.13}, "longest_move_of_an_atom_Å": {"HSE06": 1.99, "DD-r²SCAN": 2.03, "HISS": 2.04, "r²SCAN": 1.97}, "part_of_each_relaxation_energy_from_ions_beyond_the_cell_eV": 0.27, "states": [{"charge": 6, "net_spin_μB": 0, "structure_in_HSE06": "One O lies between the sites, with 1 S at 1.53 Å, 2 Zr at 2.20 to 2.77 Å and 5 O at 2.40 to 2.82 Å. One S lies between the sites, with 3 O at 1.53 to 1.54 Å and 5 Zr at 2.85 to 3.08 Å. A 3-fold site of O is empty, 1.11 Å from the O and 2.30 Å from the S. A 3-fold site of O is empty, 1.96 Å from the O and 2.73 Å from the S. The two empty sites are 2.85 Å apart. Those two atoms are 1.53 Å apart.", "relaxation_is_a_rough_one_from_an_extended_curve_in": "r²SCAN", "relaxation_energy_eV": {"HSE06": 3.11, "DD-r²SCAN": 3.16, "HISS": 3.58, "r²SCAN": 2.39}, "phonon_energy_meV": {"HSE06": 38, "DD-r²SCAN": 38, "HISS": 38, "r²SCAN": 37}, "Huang_Rhys_factor": {"HSE06": 79.0, "DD-r²SCAN": 79.0, "HISS": 89.0, "r²SCAN": 60.0}}, {"charge": 5, "net_spin_μB": 1, "structure_in_HSE06": "One S lies between the sites, with 2 O at 1.54 to 1.55 Å and 4 Zr at 2.59 to 3.16 Å. A 3-fold site of O is empty, 2.00 Å from the S.", "relaxation_energy_eV": {"HSE06": 2.23, "DD-r²SCAN": 2.39, "HISS": 2.42, "r²SCAN": 2.26}, "phonon_energy_meV": {"HSE06": 41, "DD-r²SCAN": 41, "HISS": 41, "r²SCAN": 40}, "Huang_Rhys_factor": {"HSE06": 51.0, "DD-r²SCAN": 55.0, "HISS": 55.0, "r²SCAN": 52.0}}], "electron_capture": {"reaction": "S_O(+6) + e⁻ → S_O(+5)", "centre": "attractive", "energy_released_eV": {"HSE06": 3.1, "DD-r²SCAN": 3.57, "HISS": 3.38, "r²SCAN": 3.01}, "barrier_on_the_curves_eV": {"HSE06": "not found, as the level stops moving", "DD-r²SCAN": "not found, as the level stops moving", "HISS": "not found, as the level stops moving", "r²SCAN": "not found, as the level stops moving"}, "Marcus's_barrier_eV": {"HSE06": 0.02, "DD-r²SCAN": 0.06, "HISS": 0.01, "r²SCAN": 0.05}, "emitted_light_eV": {"HSE06": 0.87, "DD-r²SCAN": 1.19, "HISS": 0.97, "r²SCAN": 0.75}, "no_cross_section": "The curves give none."}, "hole_capture": {"reaction": "S_O(+5) + h⁺ → S_O(+6)", "centre": "repulsive", "energy_released_eV": {"HSE06": 2.19, "DD-r²SCAN": 2.44, "HISS": 2.76, "r²SCAN": 1.14}, "Marcus's_barrier_eV": {"HSE06": 0.02, "DD-r²SCAN": 0.01, "HISS": 0.0, "r²SCAN": 0.15}, "absorbed_light_that_frees_the_carrier_eV": {"HSE06": 4.42, "DD-r²SCAN": 4.82, "HISS": 5.17, "r²SCAN": 3.4}, "doubts_on_the_cross_section": "In HSE06, DD-r²SCAN, HISS and r²SCAN the curves cross close to the minimum at which the coupling was taken, where a coupling that is linear in the move vanishes, so the cross-section may be off tenfold or more, mostly by being too small. A point charge overstates the repulsion of so heavy or weakly screened a carrier.", "direct_multiphonon_cross_section_at_300_K_cm²": {"HSE06": "under 1e-24", "DD-r²SCAN": "under 1e-24", "HISS": "under 1e-24", "r²SCAN": "under 1e-24"}, "in_HSE06": {"coupling_eV_per_u½Å": 0.061, "coupling_taken_at": "S_O(+5)", "Sommerfeld_factor_at_300_K": 2.6e-10}}, "agreement_between_methods": {"the_level_lies": {"in the gap's lower half": "HSE06, DD-r²SCAN, HISS and r²SCAN"}, "the_electron's_capture_is": {"inverted": "HSE06, DD-r²SCAN, HISS and r²SCAN"}, "the_hole's_capture_is": {"not inverted": "HSE06, DD-r²SCAN, HISS and r²SCAN"}, "range_of_λ_among_the_hybrids_as_percent_of_its_mean": 12}, "atoms_in_HSE06": {"orbital_that_takes_the_carrier": "By Löwdin's projections at x = 0.5 and one k-point, which can make like atoms differ, it has 39% on S1 (mostly p), 13% on O2 (mostly p) and 13% on O1 (mostly p), and 1% on the half of the atoms that is furthest from the defect.", "bonds_and_near_distances_that_change_most_Å_from_+6_to_+5": ["Zr5–O1 2.952 → 4.879", "Zr4–O1 3.697 → 2.119", "O1–Zr2 2.772 → 4.198", "Zr3–O1 3.469 → 2.208", "Zr6–S1 3.023 → 3.692", "O1–S1 1.532 → 2.150"], "columns": "atom | place at x = 0, in Å from the defect's middle | move to x = 1, in Å | moments at x = 0 and 1, in μB | Bader charges likewise", "nearest_atoms": ["S1 | 0.28 -0.38 1.33 | -0.47 0.01 -0.56 | 0.00 0.46 | 2.59 1.75", "O1 | -0.08 0.28 0.00 | -0.22 -1.62 -1.15 | 0.00 0.03 | -1.40 -1.29", "O2 | -0.45 0.52 2.36 | 0.25 -0.11 -0.23 | 0.00 0.15 | -1.40 -1.35", "O3 | -0.58 -1.66 1.32 | -0.03 -0.09 -0.01 | 0.00 0.11 | -1.42 -1.35", "O4 | -2.32 -1.67 -1.94 | -0.32 -0.05 -0.14 | 0.00 0.00 | -1.40 -1.38", "Zr1 | 1.80 -0.15 -1.07 | -0.17 -0.13 0.00 | 0.00 0.03 | 2.67 2.67", "Zr2 | -1.69 2.48 -0.48 | -0.06 0.07 -0.01 | 0.00 0.01 | 2.72 2.69", "Zr3 | -1.14 -0.50 -3.21 | 0.03 -0.08 0.15 | 0.00 0.00 | 2.74 2.75", "Zr4 | -1.70 -3.02 -0.41 | 0.10 0.13 -0.12 | 0.00 0.00 | 2.71 2.74", "Zr5 | 1.10 2.31 1.80 | -0.01 -0.03 0.02 | 0.00 0.00 | 2.69 2.69", "O5 | -0.71 2.99 1.33 | -0.01 -0.04 -0.01 | 0.00 0.00 | -1.33 -1.34", "O6 | 2.09 -1.68 0.40 | 0.01 0.01 0.10 | 0.00 0.04 | -1.37 -1.36", "O7 | 2.44 1.01 0.64 | -0.18 -0.04 -0.01 | 0.00 0.01 | -1.39 -1.40", "O8 | 0.58 0.51 -2.55 | -0.06 0.17 0.05 | 0.00 0.00 | -1.35 -1.34", "O9 | -2.72 0.86 0.80 | 0.02 0.04 0.03 | 0.00 0.06 | -1.37 -1.37", "Zr6 | 3.17 -0.59 2.16 | 0.03 -0.01 0.02 | 0.00 0.00 | 2.74 2.74"]}, "curves_in_HSE06": {"columns": "x | Q in u½Å | the cell's energy in eV above its own minimum, of S_O(+6) | of S_O(+5). Brackets mark a point that the curve leaves out, as one charge's electrons are changing their state there or before it, and a dash one that wasn't obtained.", "points": ["-0.36 | -3.66 | 2.592 | –", "-0.26 | -2.69 | 1.397 | –", "-0.17 | -1.78 | 0.607 | (2.460)", "-0.09 | -0.93 | 0.163 | (2.121)", "0.00 | 0.00 | 0.000 | 1.961", "0.10 | 1.03 | 0.175 | 2.094", "0.20 | 2.05 | 0.641 | 2.484", "0.30 | 3.08 | 1.286 | 2.893", "0.40 | 4.10 | 1.975 | 2.999", "0.50 | 5.13 | 2.547 | 2.715", "0.60 | 6.15 | 2.857 | 2.173", "0.70 | 7.18 | 2.878 | 1.478", "0.80 | 8.20 | 2.747 | 0.763", "0.90 | 9.23 | 2.673 | 0.212", "1.00 | 10.25 | 2.839 | 0.000", "1.08 | 11.10 | 3.234 | 0.161", "1.16 | 11.88 | (3.817) | 0.602", "1.24 | 12.74 | (4.685) | 1.388", "1.33 | 13.68 | (5.882) | 2.569"]}, "host_crystal": {"primitive_cell_Å": ["5.1534 0.0000 -0.0098", "0.0000 5.2249 0.0000", "-0.8617 0.0000 5.2606"], "supercell_matrix": [[-1, -2, -1], [1, -2, 1], [-2, 1, 1]], "nearest_image_Å": 12.5, "means_over_directions_in_r²SCAN": {"optical_permittivity": 4.86, "static_permittivity": 20.1, "mean_longitudinal_optical_phonon_meV": 87}, "masses_of_one_band_and_valley_in_HSE06": {"electron": {"density_of_states": 3.1, "harmonic_mean": 1.4}, "hole": {"density_of_states": 3.3, "harmonic_mean": 2.6}}}, "notes_on_the_results": {"notes_with_values_in_HSE06_unless_they_name_another_method": ["This S_O(+6) lies 1.21 eV above the lowest that was found at that charge, and so is metastable. The level between the two charges' lowest states is at 3.40 eV from the valence band's edge.", "In S_O(+6), S has left its site.", "In S_O(+5), S has left its site.", "S_O(+5) is never the lowest charge (a negative U), by at least 1.57 eV: +6 and +2 are equal at 1.83 eV from the valence band's edge.", "In HSE06, DD-r²SCAN, HISS and r²SCAN the charge correction of S_O(+6) is large or fits poorly, so the level is less sure.", "In HSE06, DD-r²SCAN, HISS and r²SCAN the charge correction of S_O(+5) is large or fits poorly, so the level is less sure.", "In HSE06, DD-r²SCAN, HISS and r²SCAN the level stops moving along the line before it reaches the conduction band. An excited state, which an extended curve may follow, or other motions could still take it there, so this doesn't show that electrons are captured slowly.", "In HSE06, DD-r²SCAN, HISS and r²SCAN the carrier moves to other atoms on the way to the conduction band, and the curves follow it. Its first orbital might still reach the band.", "In HSE06, DD-r²SCAN, HISS and r²SCAN a curve has a hump between the minima, so the straight line is a poor path, and its barriers, phonon energies and cross-sections may be far off."]}, "run_times": ["HSE06 relaxation and search for lower electronic states in our DFT code, 4 runs (144 atoms): 21 to 32 s each on one H200.", "HSE06 in our DFT code: both charges' relaxations, the points of both curves, and the searches for lower electronic states (144 atoms): 207 s on one H200.", "HSE06 relaxation of the perfect supercell, and band edges in the primitive cell, in our DFT code (144 atoms): 16 s on one H200.", "HSE06 electron–phonon couplings with the band edges in our DFT code (144 atoms): 109 s on one H200.", "DD-r²SCAN in our DFT code: both charges' relaxations, the points of both curves, and the searches for lower electronic states (144 atoms): 260 s on one H200.", "DD-r²SCAN relaxation of the perfect supercell, and band edges in the primitive cell, in our DFT code (144 atoms): 24 s on one H200.", "HISS in our DFT code: both charges' relaxations, the points of both curves, and the searches for lower electronic states (144 atoms): 270 s on one H200.", "HISS relaxation of the perfect supercell, and band edges in the primitive cell, in our DFT code (144 atoms): 33 s on one H200.", "r²SCAN in our DFT code: both charges' relaxations, the points of both curves, and the searches for lower electronic states (144 atoms): 654 s on 32 vCPUs (AMD EPYC).", "r²SCAN relaxation of the perfect supercell, and band edges in the primitive cell, in our DFT code (144 atoms): 12 s on 32 vCPUs (AMD EPYC)."]}